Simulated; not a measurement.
{"formula": "Rb2HgF4", "space_group": "I4/mmm", "property": "electric field gradients and quadrupole couplings", "method": {"name": "r²SCAN", "program": "dft", "known_error": "These runs use's own PAW data, which differ from the ground state's."}, "notes": ["The gradients are for atoms at rest. Vzz is the tensor's principal value of largest size. A coupling is the size of eQVzz/h, for the isotope's tabulated quadrupole moment Q (Stone, IAEA, INDC(NDS)-0833, 2021). A site's number counts its element's sites in the structure's order.", "Spin–orbit coupling is left out, which can move the gradients at and beside Hg. In our tests it moved some heavy elements' by next to nothing, and Bi's in Bi₂Se₃ by over half.", "We haven't compared a gradient at Hg with measurement, so the known error doesn't cover it.", "The remaining notes are on the crystal's structure and ground state.", "A real form can lie above another if it is made at high pressure or temperature. DFT can also misrank two forms, as r²SCAN puts rutile above anatase, and hcp Co above bcc.", "The gap of a halide in r²SCAN is typically 25 to 35% too narrow, by our tests.", "With spin–orbit coupling a gap in r²SCAN is usually too narrow, so it needn't be nearer the real one than the gap without."], "values": {"sites": {"Rb": {"Vzz_1e21_V_per_m2": -3.05, "asymmetry": 0.0, "isotope": "87Rb", "quadrupole_coupling_size_MHz": 9.85, "highest_NQR_line_MHz": 4.93}, "Hg": {"Vzz_1e21_V_per_m2": -10.4, "asymmetry": 0.0, "Vzz_axis": "along c (towards a neighbouring F)", "isotope": "201Hg", "quadrupole_coupling_size_MHz": 96.9, "highest_NQR_line_MHz": 48.5}, "F1": {"Vzz_1e21_V_per_m2": 9.66, "asymmetry": 0.08}, "F2": {"Vzz_1e21_V_per_m2": 7.36, "asymmetry": 0.0}}}, "structure": {"cell": {"a": 4.582, "c": 13.748}, "sites": [["Rb", "4e", 0, 0, 0.3594], ["Hg", "2a", 0, 0, 0], ["F", "4c", 0, 0.5, 0], ["F", "4e", 0, 0, 0.1631]], "relaxed_in": "r²SCAN", "starting_structure": "a calculated one from the Materials Project"}, "ground_state": {"method": "r²SCAN", "program": "dft", "energy_above_hull_meV_per_atom": 6, "magnetic_order": "none"}, "notes_on_the_results": {"notes": ["The remaining notes are on the crystal's structure and ground state.", "The crystal lies 6 meV per atom above another structure of this formula, one from our own calculations in space group Cmce."]}, "run_times": {"this_property": ["r²SCAN single point with electric field gradients (7 atoms, 256 k-points): 11 s on 4 vCPUs (Intel Xeon)."]}}